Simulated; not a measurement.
{"material": "Si₀.₄₀₆₂₅Ge₀.₅₉₃₇₅/Si on Si₀.₄₀₆₂₅Ge₀.₅₉₃₇₅(001)", "family": "junctions of silicon, germanium and tin", "design": {"substrate": "Si0.40625Ge0.59375", "face": "001", "first": "Si0.40625Ge0.59375", "second": "Si"}, "junction": "Si₀.₄₀₆₂₅Ge₀.₅₉₃₇₅/Si on Si₀.₄₀₆₂₅Ge₀.₅₉₃₇₅(001)", "substrate": "Si0.40625Ge0.59375", "face": "001", "method": "VASP. Each layer is strained to the substrate's lattice and relaxed in r²SCAN+rVV10. Its band edges are HSE06's, plus the shift that spin–orbit coupling gives the valence edge in r²SCAN. A superlattice of the two, relaxed in r²SCAN, lines them up. An alloy's conduction edge is the centre of its lowest unfolded valley. Its valence edge comes from the centre of its cell's three top levels, split again by the standard three-band formula, with its parents' calculated splitting under this strain and the cell's own strength of spin–orbit coupling.", "check_against_measurements": {"summary": "Against 19 measured junctions on (001), the barrier for holes missed by 0.10 eV on average, which passed narrowly. Most were measured by only one laboratory each, 17 have pure silicon as one side, and only three differ in tin, by up to 10%. The four barriers for electrons all join silicon to alloys with at most 35% germanium, so those in germanium-rich or tin alloys are unchecked, as are junctions of germanium with its tin alloys, the (110) face and the gaps.", "properties": {"barrier for holes": {"bar": "met", "least_change_taken_as_resolved": "0.2 eV"}, "barrier for electrons": {"bar": "missed, with only four measured junctions against the six needed, though those were 0.05 eV off on average", "least_change_taken_as_resolved": "0.2 eV"}}}, "limits": "The atoms are at rest and the interfaces abrupt. Each layer is taken as coherent and uniform, whether or not it could be grown so. This method's gaps are mostly too small, by up to about 0.3 eV in cubic III–V compounds, 0.5 in cubic II–VI ones and 0.9 in ZnO, so it can close a narrow gap that is really open. Against the centre of the top levels in cells of 256 atoms, in r²SCAN without spin–orbit coupling, an alloy's valence edge was mostly within 0.04 eV, but up to 0.12 too low in alloys of very unlike anions, whose highest, partly localised level lay up to 0.18 above it. The small cell also mixes the valleys, so the conduction edge can lie 0.3 eV above the cell's lowest level, and is then uncertain by about 0.1.", "definition": "A barrier is the step in energy that a carrier meets in passing from the first layer into the second, as the mean of the superlattice's two interfaces. For electrons it is the second layer's conduction edge less the first's, and for holes the first layer's valence edge less the second's.", "barriers_eV": {"HSE06": {"electrons": -0.529, "holes": 0.249}, "HSE06 with spin–orbit coupling": {"electrons": -0.529, "holes": 0.314}}, "alignment_as_calculated": "of type II, with electrons in the second layer and holes in the first, whose edges lie 0.42 eV apart", "first_layer": {"material": "Si0.40625Ge0.59375", "cell": "one special quasirandom structure of 32 atoms", "unstrained_a_by_Vegards_law_A": 5.561, "mean_strain_in_plane_percent": 0.0, "strain_along_growth_axis_percent": -0.22, "mean_tensile_stress_in_plane_GPa": 0.2, "mean_bond_lengths_A": {"Ge–Ge": 2.44, "Si–Ge": 2.396, "Si–Si": 2.365}, "band_gap_eV": {"HSE06": 1.014, "HSE06 with spin–orbit coupling": 0.948}, "HSE06_valleys_above_conduction_edge_eV": {"Δ": [0.05, 0.05, 0.0], "X": [0.18, 0.15, 0.1], "L": [0.32, 0.33, 0.34, 0.33], "Γ": [1.19]}, "splitting_of_top_two_valence_bands_from_its_parents_under_this_strain_eV": 0.0, "small_cells_own_highest_level_above_the_valence_edge_eV": 0.006, "structure_before_relaxing": {"cell_A": [[7.864, 0.0, 0.0], [0.0, 7.864, 0.0], [0.0, 0.0, 11.122]], "symbols": ["Si", "Si", "Ge", "Ge", "Ge", "Si", "Si", "Ge", "Ge", "Ge", "Ge", "Ge", "Ge", "Si", "Ge", "Ge", "Si", "Ge", "Si", "Ge", "Ge", "Si", "Ge", "Si", "Si", "Ge", "Ge", "Si", "Ge", "Ge", "Si", "Si"], "positions_A": [[0.0, 0.0, 0.695], [1.966, 0.0, 2.085], [1.966, 1.966, 3.476], [0.0, 1.966, 4.866], [0.0, 0.0, 6.256], [1.966, 0.0, 7.646], [1.966, 1.966, 9.037], [0.0, 1.966, 10.427], [0.0, 3.932, 0.695], [1.966, 3.932, 2.085], [1.966, 5.898, 3.476], [0.0, 5.898, 4.866], [0.0, 3.932, 6.256], [1.966, 3.932, 7.646], [1.966, 5.898, 9.037], [0.0, 5.898, 10.427], [3.932, 0.0, 0.695], [5.898, 0.0, 2.085], [5.898, 1.966, 3.476], [3.932, 1.966, 4.866], [3.932, 0.0, 6.256], [5.898, 0.0, 7.646], [5.898, 1.966, 9.037], [3.932, 1.966, 10.427], [3.932, 3.932, 0.695], [5.898, 3.932, 2.085], [5.898, 5.898, 3.476], [3.932, 5.898, 4.866], [3.932, 3.932, 6.256], [5.898, 3.932, 7.646], [5.898, 5.898, 9.037], [3.932, 5.898, 10.427]]}, "structure_after_relaxing": {"cell_A": [[7.864, 0.0, 0.0], [0.0, 7.864, 0.0], [0.0, 0.0, 11.097]], "symbols": ["Si", "Si", "Ge", "Ge", "Ge", "Si", "Si", "Ge", "Ge", "Ge", "Ge", "Ge", "Ge", "Si", "Ge", "Ge", "Si", "Ge", "Si", "Ge", "Ge", "Si", "Ge", "Si", "Si", "Ge", "Ge", "Si", "Ge", "Ge", "Si", "Si"], "positions_A": [[0.025, -0.0, 0.707], [1.977, -0.007, 2.026], [1.974, 1.933, 3.428], [-0.023, 1.957, 4.84], [-0.004, 0.004, 6.306], [1.982, 0.024, 7.656], [2.002, 1.962, 9.007], [0.035, 1.932, 10.391], [-0.005, 3.933, 0.682], [2.003, 3.941, 2.048], [2.001, 5.934, 3.451], [0.013, 5.907, 4.864], [0.027, 3.927, 6.276], [1.979, 3.907, 7.66], [1.996, 5.902, 9.011], [-0.023, 5.933, 10.398], [3.908, 0.004, 0.662], [5.888, 0.026, 2.048], [5.89, 1.96, 3.456], [3.955, 1.953, 4.844], [3.935, -0.024, 6.27], [5.881, -0.028, 7.663], [5.864, 1.933, 9.034], [3.901, 1.959, 10.414], [3.935, 3.929, 0.636], [5.859, 3.905, 2.071], [5.867, 5.903, 3.48], [3.921, 5.91, 4.866], [3.905, 3.954, 6.24], [5.887, 3.962, 7.668], [5.868, 5.932, 9.04], [3.951, 5.907, 10.418]]}}, "second_layer": {"material": "Si", "cell": "four atoms", "unstrained_a_by_Vegards_law_A": 5.432, "mean_strain_in_plane_percent": 2.37, "strain_along_growth_axis_percent": -1.82, "mean_tensile_stress_in_plane_GPa": 4.1, "mean_bond_lengths_A": {"Si–Si": 2.376}, "band_gap_eV": {"HSE06": 0.734, "HSE06 with spin–orbit coupling": 0.732}, "HSE06_valleys_above_conduction_edge_eV": {"Δ": [0.39, 0.39, -0.0], "X": [0.53, 0.53, 0.19], "L": [1.13, 1.13, 1.13, 1.13], "Γ": [2.27]}, "r2SCAN_splitting_of_top_two_valence_bands_eV": 0.282, "structure_before_relaxing": {"cell_A": [[3.932, 0.0, 0.0], [0.0, 3.932, 0.0], [0.0, 0.0, 5.313]], "symbols": ["Si", "Si", "Si", "Si"], "positions_A": [[0.0, 0.0, 0.664], [1.966, 0.0, 1.993], [1.966, 1.966, 3.321], [0.0, 1.966, 4.649]]}, "structure_after_relaxing": {"cell_A": [[3.932, 0.0, 0.0], [0.0, 3.932, 0.0], [0.0, 0.0, 5.333]], "symbols": ["Si", "Si", "Si", "Si"], "positions_A": [[-0.0, 0.0, 0.667], [1.966, -0.0, 2.0], [1.966, 1.966, 3.333], [0.0, 1.966, 4.666]]}}, "superlattice_before_relaxing": {"cell_A": [[7.864, 0.0, 0.0], [0.0, 7.864, 0.0], [0.0, 0.0, 32.645]], "symbols": ["Si", "Si", "Ge", "Ge", "Ge", "Si", "Si", "Ge", "Ge", "Ge", "Ge", "Ge", "Ge", "Si", "Ge", "Ge", "Si", "Ge", "Si", "Ge", "Ge", "Si", "Ge", "Si", "Si", "Ge", "Ge", "Si", "Ge", "Ge", "Si", "Si", "Si", "Si", "Ge", "Ge", "Ge", "Ge", "Ge", "Ge", "Si", "Ge", "Si", "Ge", "Si", "Ge", "Ge", "Si", "Si", "Si", "Si", "Si", "Si", "Si", "Si", "Si", "Si", "Si", "Si", "Si", "Si", "Si", "Si", "Si", "Si", "Si", "Si", "Si", "Si", "Si", "Si", "Si", "Si", "Si", "Si", "Si", "Si", "Si", "Si", "Si", "Si", "Si", "Si", "Si", "Si", "Si", "Si", "Si", "Si", "Si", "Si", "Si", "Si", "Si", "Si", "Si"], "positions_A": [[0.025, 7.864, 0.707], [1.977, 7.857, 2.026], [1.974, 1.933, 3.428], [7.841, 1.957, 4.84], [7.861, 0.004, 6.306], [1.982, 0.024, 7.656], [2.002, 1.962, 9.007], [0.035, 1.932, 10.391], [7.859, 3.933, 0.682], [2.003, 3.941, 2.048], [2.001, 5.934, 3.451], [0.013, 5.907, 4.864], [0.027, 3.927, 6.276], [1.979, 3.907, 7.66], [1.996, 5.902, 9.011], [7.842, 5.933, 10.398], [3.908, 0.004, 0.662], [5.888, 0.026, 2.048], [5.89, 1.96, 3.456], [3.955, 1.953, 4.844], [3.935, 7.84, 6.27], [5.881, 7.837, 7.663], [5.864, 1.933, 9.034], [3.901, 1.959, 10.414], [3.935, 3.929, 0.636], [5.859, 3.905, 2.071], [5.867, 5.903, 3.48], [3.921, 5.91, 4.866], [3.905, 3.954, 6.24], [5.887, 3.962, 7.668], [5.868, 5.932, 9.04], [3.951, 5.907, 10.418], [0.025, 7.864, 11.805], [1.977, 7.857, 13.124], [1.974, 1.933, 14.525], [7.841, 1.957, 15.937], [7.859, 3.933, 11.779], [2.003, 3.941, 13.145], [2.001, 5.934, 14.548], [0.013, 5.907, 15.961], [3.908, 0.004, 11.759], [5.888, 0.026, 13.146], [5.89, 1.96, 14.554], [3.955, 1.953, 15.942], [3.935, 3.929, 11.733], [5.859, 3.905, 13.168], [5.867, 5.903, 14.577], [3.921, 5.91, 15.963], [0.0, 0.0, 17.313], [1.966, 0.0, 18.646], [1.966, 1.966, 19.979], [0.0, 1.966, 21.313], [0.0, 0.0, 22.646], [1.966, 0.0, 23.979], [1.966, 1.966, 25.312], [0.0, 1.966, 26.646], [0.0, 0.0, 27.979], [1.966, 0.0, 29.312], [1.966, 1.966, 30.645], [0.0, 1.966, 31.979], [0.0, 3.932, 17.313], [1.966, 3.932, 18.646], [1.966, 5.898, 19.979], [0.0, 5.898, 21.313], [0.0, 3.932, 22.646], [1.966, 3.932, 23.979], [1.966, 5.898, 25.312], [0.0, 5.898, 26.646], [0.0, 3.932, 27.979], [1.966, 3.932, 29.312], [1.966, 5.898, 30.645], [0.0, 5.898, 31.979], [3.932, 0.0, 17.313], [5.898, 0.0, 18.646], [5.898, 1.966, 19.979], [3.932, 1.966, 21.313], [3.932, 0.0, 22.646], [5.898, 0.0, 23.979], [5.898, 1.966, 25.312], [3.932, 1.966, 26.646], [3.932, 0.0, 27.979], [5.898, 0.0, 29.312], [5.898, 1.966, 30.645], [3.932, 1.966, 31.979], [3.932, 3.932, 17.313], [5.898, 3.932, 18.646], [5.898, 5.898, 19.979], [3.932, 5.898, 21.313], [3.932, 3.932, 22.646], [5.898, 3.932, 23.979], [5.898, 5.898, 25.312], [3.932, 5.898, 26.646], [3.932, 3.932, 27.979], [5.898, 3.932, 29.312], [5.898, 5.898, 30.645], [3.932, 5.898, 31.979]]}, "superlattice_after_relaxing": {"cell_A": [[7.864, 0.0, 0.0], [0.0, 7.864, 0.0], [0.0, 0.0, 32.645]], "symbols": ["Si", "Si", "Ge", "Ge", "Ge", "Si", "Si", "Ge", "Ge", "Ge", "Ge", "Ge", "Ge", "Si", "Ge", "Ge", "Si", "Ge", "Si", "Ge", "Ge", "Si", "Ge", "Si", "Si", "Ge", "Ge", "Si", "Ge", "Ge", "Si", "Si", "Si", "Si", "Ge", "Ge", "Ge", "Ge", "Ge", "Ge", "Si", "Ge", "Si", "Ge", "Si", "Ge", "Ge", "Si", "Si", "Si", "Si", "Si", "Si", "Si", "Si", "Si", "Si", "Si", "Si", "Si", "Si", "Si", "Si", "Si", "Si", "Si", "Si", "Si", "Si", "Si", "Si", "Si", "Si", "Si", "Si", "Si", "Si", "Si", "Si", "Si", "Si", "Si", "Si", "Si", "Si", "Si", "Si", "Si", "Si", "Si", "Si", "Si", "Si", "Si", "Si", "Si"], "positions_A": [[0.018, 7.863, 0.677], [1.969, 7.862, 2.013], [1.969, 1.929, 3.427], [7.84, 1.956, 4.842], [7.861, 0.004, 6.309], [1.983, 0.025, 7.657], [2.002, 1.962, 9.007], [0.036, 1.931, 10.392], [7.858, 3.934, 0.658], [1.996, 3.936, 2.046], [1.998, 5.937, 3.441], [0.015, 5.908, 4.865], [0.028, 3.927, 6.277], [1.98, 3.907, 7.661], [1.996, 5.902, 9.012], [7.842, 5.935, 10.4], [3.914, 0.004, 0.67], [5.896, 0.02, 2.047], [5.894, 1.959, 3.451], [3.956, 1.953, 4.839], [3.934, 7.84, 6.268], [5.88, 7.836, 7.664], [5.863, 1.932, 9.036], [3.899, 1.959, 10.414], [3.936, 3.928, 0.651], [5.866, 3.911, 2.072], [5.869, 5.904, 3.484], [3.919, 5.91, 4.862], [3.904, 3.954, 6.238], [5.886, 3.963, 7.669], [5.867, 5.933, 9.042], [3.951, 5.908, 10.419], [0.027, 7.865, 11.809], [1.98, 7.856, 13.131], [1.977, 1.938, 14.526], [7.842, 1.962, 15.939], [7.859, 3.933, 11.78], [2.006, 3.944, 13.143], [2.006, 5.93, 14.558], [0.004, 5.903, 15.962], [3.905, 0.004, 11.759], [5.885, 0.028, 13.144], [5.886, 1.96, 14.555], [3.953, 1.955, 15.959], [3.935, 3.93, 11.73], [5.855, 3.904, 13.167], [5.861, 5.904, 14.571], [3.931, 5.909, 15.981], [-0.004, 0.004, 17.335], [1.967, 0.002, 18.654], [1.968, 1.967, 19.985], [-0.0, 1.967, 21.314], [0.0, 0.001, 22.646], [1.966, 0.0, 23.98], [1.966, 1.967, 25.312], [0.0, 1.967, 26.644], [0.001, -0.001, 27.974], [1.969, -0.002, 29.302], [1.967, 1.962, 30.634], [0.004, 1.939, 31.962], [0.001, 3.928, 17.325], [1.969, 3.93, 18.648], [1.965, 5.897, 19.981], [0.002, 5.897, 21.317], [0.001, 3.931, 22.648], [1.966, 3.932, 23.98], [1.966, 5.897, 25.312], [-0.0, 5.897, 26.644], [-0.001, 3.932, 27.979], [1.966, 3.933, 29.309], [1.969, 5.902, 30.641], [-0.002, 5.925, 31.961], [3.936, -0.02, 17.331], [5.898, -0.004, 18.662], [5.897, 1.969, 19.982], [3.933, 1.967, 21.317], [3.932, -0.0, 22.647], [5.899, -0.0, 23.979], [5.899, 1.966, 25.311], [3.933, 1.968, 26.643], [3.932, -0.0, 27.969], [5.896, 0.0, 29.299], [5.898, 1.957, 30.641], [3.929, 1.962, 31.972], [3.931, 3.951, 17.312], [5.896, 3.936, 18.647], [5.9, 5.895, 19.989], [3.931, 5.897, 21.316], [3.932, 3.932, 22.648], [5.899, 3.932, 23.979], [5.899, 5.898, 25.311], [3.933, 5.896, 26.642], [3.934, 3.932, 27.979], [5.899, 3.932, 29.316], [5.896, 5.908, 30.638], [3.935, 5.902, 31.98]]}, "run_times": ["r²SCAN+rVV10 relaxation of a strained layer in VASP, 2 runs (4 to 32 atoms): 115 to 1,657 s each on 16 vCPUs (AMD EPYC).", "r²SCAN and HSE06 levels of a strained layer in VASP, 2 runs (4 to 32 atoms): 33 to 1,824 s each on 16 vCPUs (AMD EPYC).", "r²SCAN levels of a strained layer, without and with spin–orbit coupling, in VASP, 2 runs (4 to 32 atoms): 46 to 617 s each on 16 vCPUs (AMD EPYC).", "r²SCAN relaxation of the superlattice in VASP (96 atoms): 2,780 s on 60 vCPUs (AMD EPYC)."]}